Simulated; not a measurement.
{"series": "In adatoms on faces of Ni", "what_changes": "the face", "about": "These values are gathered from the members' own records, and the series may have further members that aren't given here. A pair of members is compared in the methods that have both. The methods disagree on it if two put it in opposite orders, each by more than any stated margin, and it's otherwise too close to tell if one is within that margin. Signs are counted likewise. A percentage is null where the mean size is within the margin. Agreement between methods doesn't show that they're right.", "quantities": [{"quantity": "barrier for hopping, in the easiest direction, in eV", "methods_and_checks": ["Plane-wave PAW in the DFT code. Sites and paths were searched on a learned potential that was corrected to each member's first method, and were converged in every semilocal one, while any hybrid's values are single points. A barrier for hopping is the highest saddle on the lowest route that was found from the adatom's lowest site to a copy of it, less that site's energy. On flat faces, mostly of metals, r²SCAN+rVV10's barriers have a median error of 26% against 87 measurements, which misses our mark of 20%."], "members": [{"member": "Ni(100)", "RPBE": 0.214, "r²SCAN+rVV10": 0.322}, {"member": "Ni(111)", "RPBE": 0.027, "r²SCAN+rVV10": 0.048}], "agreement": {"margin": 0.02, "r²SCAN+rVV10 against RPBE": {"on_each_member's_sign": {"agree": 2, "disagree": 0}, "on_each_pair's_order": {"agree": 1, "disagree": 0}, "mean_difference": 0.0645, "mean_absolute_difference_as_percent_of_the_mean_size": 53.5, "mean_absolute_difference_in_changes_between_members_as_percent_of_their_mean_size": 46.5}}}, {"quantity": "adsorption energy, in eV", "methods_and_checks": ["Plane-wave PAW in the DFT code. Sites and paths were searched on a learned potential that was corrected to each member's first method, and were converged in every semilocal one, while any hybrid's values are single points. An adsorption energy is from the clean slab and the free atom, and is negative where the atom binds. Against 26 measured adsorption energies of metal atoms, nearly all on metals, r²SCAN+rVV10's median error is 26% (0.53 eV; always guessing the measured median gives 15%), and it binds too strongly in 21. That misses our mark of 10%."], "members": [{"member": "Ni(100)", "RPBE": -2.835, "r²SCAN+rVV10": -3.707}, {"member": "Ni(111)", "RPBE": -2.675, "r²SCAN+rVV10": -3.414}], "agreement": {"margin": 0.02, "r²SCAN+rVV10 against RPBE": {"on_each_member's_sign": {"agree": 2, "disagree": 0}, "on_each_pair's_order": {"agree": 1, "disagree": 0}, "mean_difference": -0.806, "mean_absolute_difference_as_percent_of_the_mean_size": 29.2, "mean_absolute_difference_in_changes_between_members_as_percent_of_their_mean_size": 83.1}}}]}